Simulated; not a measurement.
{"title": "Later ligand exchange, on amorphous SiO₂ with 4.1 OH per nm²: first SiHMe(OEt)₂ binds at O–H and loses OEt as EtOH; and in this step the grafted group loses OEt as EtOH to another O–H", "sort": "later ligand exchange", "process": "Steps of this sort occur in a precursor's half-cycle of atomic layer deposition. These molecules and this surface are one of many combinations that were calculated for comparison, and need not be a working process.", "equation": "O–H* + O–SiHMe(OEt)* → (O)₂SiHMe* + EtOH", "notation": "A star marks what is bound to the surface. The atoms before a grafted atom count the surface's hydrogens that its ligands have taken, and it may be bonded to more. Me is methyl and OEt is ethoxo.", "surface": "amorphous SiO₂ with 4.1 OH per nm², carrying the product of O–H* + SiHMe(OEt)₂ → O–SiHMe(OEt)* + EtOH. Its Si atom is bonded to one O of the face's own", "molecules": ["SiHMe(OEt)₂, diethoxy(methyl)silane (DEMS)", "EtOH, ethanol"], "series": [{"series": "on amorphous SiO₂ with 4.1 OH per nm²: first a precursor of Si binds at O–H and loses OEt as EtOH; and in this step the grafted group loses OEt as EtOH to another O–H", "what_changes": "the rest of the precursor", "here": "SiHMe(OEt)₂"}, {"series": "on amorphous SiO₂ with 4.1 OH per nm²: SiHMe(OEt)₂ loses one OEt after another, the first as it arrives from the gas", "what_changes": "the number of ligands already lost", "here": 1}], "method": {"slab": "The slab was cut from a glass that the learned potential PET-MAD-S 1.6 quenched from the melt, and that r²SCAN+rVV10 relaxed to zero stress. Its lower part is held, and the cut bonds there are capped with H or OH. That potential chose which silanols to condense, and annealed the top, and r²SCAN+rVV10 then chose among several forms. This is one patch of 1.5 nm² of one glass, whose sites differ from each other and from other patches'. It has strained small rings, and hollows about 5 Å deep. The first exchange was kept to silanols with another Si's within 3.2 Å, so that a second is in reach. For this record DFT relaxed all but the 34 held atoms of the slab's 114 (Si₃₀C₃H₂₀O₆₁), in a periodic cell of 12.05 by 12.04 Å at 91° (1.45 nm²) that is 27.5 Å high. Any DFT that went into making the slab beforehand, as for its lattice constants, was done in our DFT code, another plane-wave PAW code.", "dft": "Plane-wave PAW DFT in VASP 6.6.1, with a cutoff of 500 eV, the Γ point alone, Gaussian smearing of 0.01 eV and a dipole correction. Each gas is one molecule in a box, at the same cutoff. The PAW datasets are VASP's C_GW_new, H_GW, O_GW_new and Si, whose projectors are applied in real space on slabs. Structures were converged on r²SCAN+rVV10's own forces, to 0.03 eV/Å unless a doubt says otherwise, by our optimiser, in which a learned potential only chooses the next point. Each energy is then a single point from a fresh start, with its total moment held at a whole number. Where a closed shell on a slab had orbitals that polarise easily, or a narrow gap, a start with opposed moments was tried too, and a triplet if that won, if the gap was narrow or, in r²SCAN+rVV10, if one atom had filled and empty levels close together. A molecule with a small gap was tried at other total moments. Other methods began from r²SCAN+rVV10's moments, and on a slab kept an open shell's total. The lowest state is given, and that search can miss a lower one. The values in HSE06-D3(BJ), rev-vdW-DF2 and RPBE are such single points on r²SCAN+rVV10's structures, and not those methods' own minima or saddles. RPBE has no dispersion term, so can put a state that dispersion binds, as it does a large adsorbed molecule, far too high. Short launches in RPBE start each run, seed its spins, and print the charges of r²SCAN+rVV10's orbitals, which they then hold still. Their energies and forces, of which VASP can warn, aren't used.", "search": "Paths were searched with the potential PET-MAD (PET-MAD-S 1.6, learned from r²SCAN without spin), with D3(BJ) added. From 5 choices of reacting atoms it relaxed 209 poses with the bonds half made, tried to climb from 32 of them to saddles, and drove the bonds from 20 other starts, and found 48 paths, repeats included. The choices were of these sorts: at an OH bonded to one Si, with that group's own hydrogen; at an OH bonded to one Si, whose proton is passed on by an OH bonded to one Si. A second learned potential made 168 further searches for saddles. 4 of the lowest paths were then tried in DFT. The record gives one that runs downhill from the gas if there is one, and otherwise the lowest, preferring those without side reactions. Each saddle has a negative curvature in DFT, and was followed down on both sides. A lower path, or another reaction altogether, may exist.", "clusters": "A value “on a cluster” is the slab's in HSE06-D3(BJ), plus the named method's less HSE06-D3(BJ)'s on C3H18O4Si3, which is cut from each structure around the reacting atoms, with H on its 7 cut bonds. A gas is its own cluster. Those runs are PySCF's, all-electron and scalar-relativistic (X2C), with density fitting and no counterpoise correction. The functionals are in x2c-TZVPPall with added diffuse functions, and the VV10 and rVV10 terms are evaluated on densities that were converged without them. CCSD(T) is on restricted Hartree–Fock orbitals in x2c-TZVPPall, with a frozen core, and without the empty natural orbitals that MP2 and HSE06 hardly fill. MP2 adds those orbitals and the step to x2c-QZVPPall with diffuse functions, without extrapolating. Whatever the cluster leaves out, such as most of a molecule's binding by dispersion, stays the hybrid's. As a test of the cut, the change from r²SCAN+rVV10 to HSE06-D3(BJ) in the barrier differs by 0.00 eV between cluster and slab, or 0% of that value. In six other cases, ωB97M-V's values on a cluster lay a mean 0.07 eV (6%) from its values on the whole slab in our DFT code, mostly binding more, and 0.19 eV (25%) for one adsorption.", "zero_point_terms": "They are harmonic, from the vibrations of 17 atoms at and around the reacting bonds, with all the others held. Each is for r²SCAN+rVV10's own states, and needn't suit a method whose value is between others. None is given for a value whose free molecule isn't wholly among those atoms. DFT's are from central differences of 0.03 Å, which soften the turning of an X–H, so that a free H₂'s or HF's reads up to about 200i cm⁻¹. "}, "known_errors": ["This sort of step missed our check against measurements. Against 4 measured apparent activation energies, of silanes with silica's OH and of water with Al–CH₃, with zero-point terms added, r²SCAN+rVV10 was off by 0.27 eV on average (31% of their mean size), and too low in 2. On the same structures the error was 0.26 eV (30%) in HSE06-D3(BJ), 0.28 eV (33%) in rev-vdW-DF2, 0.48 eV (56%) in RPBE. Of 5 differences over 0.3 eV between those cases, r²SCAN+rVV10 had the right sign in 3, and was off by 0.45 eV (55%) on average. One reference was measured in supercritical CO₂, and one is our slope through two measured rates. No barrier of a metal precursor, or on a nitride, was checked. As a rough test of energies, one molecule's ligand exchanges in r²SCAN+rVV10 released this share of a whole cycle's measured heat, which includes the film's condensation: 72% for Al₂O₃. These checks, and any counts of repeated searches, are from calculations in our DFT code, another code. On our DFT code's structures for 81 cases, VASP's barriers and energies differed from that code's by a mean 0.016 eV in r²SCAN+rVV10 (1.4% of their mean size), by 0.009 eV or less in HSE06-D3(BJ) and RPBE (under 1%), and by 0.031 eV in rev-vdW-DF2 (3%). In the 38 quickest of 64 cases that were repeated whole, r²SCAN+rVV10's values differed by a median 0.013 eV (1%). But three of those searches ended with another path or site, and had values up to fourfold, or 1.5 eV, apart.", "In 97 random steps of this kind, searched with one potential, a second search with twice the tries found a path more than 0.1 eV lower, or one with no barrier, in 16, where barriers averaged 0.9 eV. Three slower ones hadn't ended, and neither search can find a mechanism that wasn't among its routes.", "In our DFT code, a finer k-mesh moved barriers and reaction energies by under 0.01 eV on average (under 1%), and by 0.17 eV at most.", "Energies are electronic ones, extrapolated to no smearing, with no zero-point, thermal or entropy terms and no spin–orbit coupling. They hold for this slab and coverage, and the slab's size wasn't varied for this case."], "reacting_bonds": {"site_and_mechanism": "at an OH bonded to one Si, whose proton is passed on by an OH bonded to one Si", "bonds_to_form": ["H99–O109", "Si101–O96", "H97–O98"], "bonds_to_break": ["O98–H99", "Si101–O109", "O96–H97"]}, "outcome": "One saddle was found on the path.", "values": [{"quantity": "barrier", "definition": "The energy of the saddle less that of the surface before the step. The path itself starts 0.06 eV above the latter, and no barrier between those two was calculated.", "eV": {"r²SCAN+rVV10": 1.39, "CCSD(T) on a cluster": 1.57, "HSE06-D3(BJ)": 1.49, "rev-vdW-DF2": 1.32, "RPBE": 1.47, "ωB97M-V on a cluster": 1.53}, "agreement": "The slab's 3 methods with dispersion span 0.17 eV, or 12% of r²SCAN+rVV10's value.", "zero_point_term_to_add_eV": {"r²SCAN+rVV10": -0.07}}, {"quantity": "reverse barrier", "definition": "The energy of the saddle less that of the path's end.", "eV": {"r²SCAN+rVV10": 0.96, "CCSD(T) on a cluster": 1.14, "HSE06-D3(BJ)": 1.01, "rev-vdW-DF2": 0.86, "RPBE": 1.11, "ωB97M-V on a cluster": 1.11}, "agreement": "The slab's 3 methods with dispersion span 0.15 eV, or 16% of r²SCAN+rVV10's value.", "zero_point_term_to_add_eV": {"r²SCAN+rVV10": -0.13}}, {"quantity": "reaction energy", "definition": "The energy of the products apart less that of the surface before the step. It's negative where the step releases energy. The surface after was relaxed from this path's end, and may not be in its lowest form.", "eV": {"r²SCAN+rVV10": 0.89, "CCSD(T) on a cluster": 0.85, "HSE06-D3(BJ)": 0.87, "rev-vdW-DF2": 0.85, "RPBE": 0.3, "ωB97M-V on a cluster": 0.87}, "agreement": "The slab's 3 methods with dispersion agree on the sign, and span 0.04 eV, or 4% of r²SCAN+rVV10's value. RPBE, without dispersion, has the same sign as r²SCAN+rVV10."}, {"quantity": "reaction energy before anything leaves", "definition": "The energy of the path's end less that of the surface before the step.", "eV": {"r²SCAN+rVV10": 0.44, "CCSD(T) on a cluster": 0.43, "HSE06-D3(BJ)": 0.48, "rev-vdW-DF2": 0.46, "RPBE": 0.36, "ωB97M-V on a cluster": 0.42}, "agreement": "The slab's 3 methods with dispersion agree on the sign, and span 0.04 eV, or 9% of r²SCAN+rVV10's value. RPBE, without dispersion, has the same sign as r²SCAN+rVV10.", "zero_point_term_to_add_eV": {"r²SCAN+rVV10": 0.05}}, {"quantity": "desorption energy of what leaves", "definition": "The energy of the products apart less that of the path's end. It includes the surface's relaxation afterwards, and no barrier to it was searched for.", "eV": {"r²SCAN+rVV10": 0.45, "CCSD(T) on a cluster": 0.42, "HSE06-D3(BJ)": 0.39, "rev-vdW-DF2": 0.39, "RPBE": -0.07, "ωB97M-V on a cluster": 0.45}, "agreement": "The slab's 3 methods with dispersion agree on the sign, and span 0.06 eV, or 13% of r²SCAN+rVV10's value. RPBE, without dispersion, has the opposite sign to r²SCAN+rVV10."}], "rate_constants": {"about": "log₁₀ of rates in s⁻¹ over one saddle at one site, by harmonic transition-state theory. Each takes its method's energies, and r²SCAN+rVV10's quantum vibrations of the atoms that the zero-point terms cover, with those under 50 cm⁻¹ raised to that. The spread is that of the methods with dispersion. It isn't the whole error, since tunnelling, other paths, anharmonic motion and the other atoms' entropy are left out. None is given where a barrier is too low for the theory, or from a molecule that the method binds by under 3kT. They haven't been checked against measurements, and aren't rates of growth or etching.", "tables": [{"of": "From the surface before the step over the saddle.", "rates": [{"celsius": 100, "log10_per_second": {"r²SCAN+rVV10": -5.8, "CCSD(T) on a cluster": -8.1, "HSE06-D3(BJ)": -7.1, "rev-vdW-DF2": -4.7, "RPBE": -6.8, "ωB97M-V on a cluster": -7.6}, "spread_in_decades": 3.4}, {"celsius": 200, "log10_per_second": {"r²SCAN+rVV10": -2.1, "CCSD(T) on a cluster": -3.9, "HSE06-D3(BJ)": -3.1, "rev-vdW-DF2": -1.2, "RPBE": -2.9, "ωB97M-V on a cluster": -3.6}, "spread_in_decades": 2.7}, {"celsius": 300, "log10_per_second": {"r²SCAN+rVV10": 0.3, "CCSD(T) on a cluster": -1.2, "HSE06-D3(BJ)": -0.5, "rev-vdW-DF2": 1.0, "RPBE": -0.4, "ωB97M-V on a cluster": -0.9}, "spread_in_decades": 2.2}, {"celsius": 400, "log10_per_second": {"r²SCAN+rVV10": 2.0, "CCSD(T) on a cluster": 0.7, "HSE06-D3(BJ)": 1.3, "rev-vdW-DF2": 2.6, "RPBE": 1.4, "ωB97M-V on a cluster": 0.9}, "spread_in_decades": 1.9}]}, {"of": "Backwards from the path's end over the saddle. The molecule can desorb instead, so this doesn't rank gases by how readily they react.", "rates": [{"celsius": 100, "log10_per_second": {"r²SCAN+rVV10": 1.3, "CCSD(T) on a cluster": -1.2, "HSE06-D3(BJ)": 0.5, "rev-vdW-DF2": 2.6, "RPBE": null, "ωB97M-V on a cluster": -0.9}, "spread_in_decades": 3.8}, {"celsius": 200, "log10_per_second": {"r²SCAN+rVV10": 3.6, "CCSD(T) on a cluster": 1.7, "HSE06-D3(BJ)": 3.0, "rev-vdW-DF2": 4.6, "RPBE": null, "ωB97M-V on a cluster": 1.9}, "spread_in_decades": 2.9}, {"celsius": 300, "log10_per_second": {"r²SCAN+rVV10": 5.1, "CCSD(T) on a cluster": 3.5, "HSE06-D3(BJ)": 4.6, "rev-vdW-DF2": 6.0, "RPBE": null, "ωB97M-V on a cluster": 3.7}, "spread_in_decades": 2.5}, {"celsius": 400, "log10_per_second": {"r²SCAN+rVV10": 6.2, "CCSD(T) on a cluster": 4.8, "HSE06-D3(BJ)": 5.7, "rev-vdW-DF2": 6.9, "RPBE": null, "ωB97M-V on a cluster": 5.0}, "spread_in_decades": 2.1}]}]}, "notes": ["The path was built on another form of the surface, to which the potential relaxed it. In DFT that lies 0.02 eV below the prepared one, whose place it takes as the reference.", "A separate search over sites and conformers found no product of this equation alone that lies more than 0.05 eV below this path's.", "HSE06-D3(BJ)'s exact exchange is on VASP's coarser grid (PRECFOCK = Fast). "], "states": {"about": "All of these are r²SCAN+rVV10's, unless a key names another method. An atom's number is its place in the cell, and a bonded neighbour is any atom within about 1.3 times the sum of the covalent radii, which at a saddle can be a mere contact. Energies count from the surface before the step, with any arriving gas far away. An imaginary wavenumber is from DFT's curvature along a direction that the optimiser's model gave, so its size is roughly a lower limit. Stiff vibrations are the harmonic ones above 1300 cm⁻¹, of the atoms around the reacting bonds alone. A slab's gap and edges are those of the whole thin slab at its k-points, surface states and underside included, so they aren't the material's own. Where a molecule has no bound empty level, its LUMO is a state of its box. The dipole is the whole cell's, and is positive where its positive end is on top. Bader's charges are from VASP's smooth valence density, in basins that critic2 found, and in tests lay up to 0.23 e from those of our DFT code (about 6% of Si's, and 10% of H's). ", "in_order": [{"state": "the surface before the step", "is": "a minimum", "energy_eV": 0.0, "lengths_Å": {"H99–O109": 3.68, "Si101–O96": 3.95, "H97–O98": 2.91, "O98–H99": 0.98, "Si101–O109": 1.65, "O96–H97": 0.97}, "bonded_neighbours_Å": {"O96": "H97 0.97, Si72 1.63", "H97": "O96 0.97", "O98": "H99 0.98, Si74 1.60", "H99": "O98 0.98", "Si101": "H102 1.48, O109 1.65, O100 1.65, C103 1.84", "O109": "C108 1.45, Si101 1.65"}, "bader_charges_e": {"O96": -1.5, "H97": 0.7, "O98": -1.51, "H99": 0.71, "Si101": 2.96, "O109": -1.39}, "gap_eV": {"r²SCAN+rVV10": 6.24, "HSE06-D3(BJ)": 7.27}, "band_edges_from_the_vacuum_eV": {"r²SCAN+rVV10": {"highest_filled": -7.8, "lowest_empty": -1.56}, "HSE06-D3(BJ)": {"highest_filled": -8.64, "lowest_empty": -1.37}}, "dipole_e_Å": -0.23}, {"state": "the path's start", "is": "a minimum", "energy_eV": 0.06, "lengths_Å": {"H99–O109": 3.9, "Si101–O96": 4.81, "H97–O98": 2.92, "O98–H99": 0.98, "Si101–O109": 1.65, "O96–H97": 0.96}}, {"state": "the saddle", "is": "a saddle", "energy_eV": 1.39, "lengths_Å": {"H99–O109": 1.36, "Si101–O96": 1.91, "H97–O98": 1.48, "O98–H99": 1.09, "Si101–O109": 1.81, "O96–H97": 1.04}, "angles_deg": {"O98–H99–O109": 155, "Si101–O109–H99": 107, "O109–Si101–O96": 84, "H97–O96–Si101": 108, "H99–O98–H97": 82, "O96–H97–O98": 157}, "imaginary_wavenumber_per_cm": 257, "bonded_neighbours_Å": {"O96": "H97 1.04, Si72 1.67, Si101 1.91", "H97": "O96 1.04", "O98": "H99 1.09, Si74 1.60", "H99": "O98 1.09", "Si101": "H102 1.48, O100 1.72, O109 1.81, O96 1.91, C103 1.87", "O109": "C108 1.44, Si101 1.81"}, "bader_charges_e": {"O96": -1.56, "H97": 0.7, "O98": -1.5, "H99": 0.68, "Si101": 2.98, "O109": -1.32}, "gap_eV": {"r²SCAN+rVV10": 5.58, "HSE06-D3(BJ)": 6.63}, "dipole_e_Å": -0.3}, {"state": "the path's end", "is": "a minimum", "energy_eV": 0.44, "lengths_Å": {"H99–O109": 0.97, "Si101–O96": 1.69, "H97–O98": 0.98, "O98–H99": 2.08, "Si101–O109": 2.6, "O96–H97": 1.72}, "bonded_neighbours_Å": {"O96": "Si72 1.64, Si101 1.69", "H97": "O98 0.98", "O98": "H97 0.98, Si74 1.61", "H99": "O109 0.97", "Si101": "H102 1.47, O100 1.67, O96 1.69, C103 1.85", "O109": "H99 0.97, C108 1.44"}, "bader_charges_e": {"O96": -1.62, "H97": 0.69, "O98": -1.5, "H99": 0.65, "Si101": 2.96, "O109": -1.22}, "gap_eV": {"r²SCAN+rVV10": 5.41, "HSE06-D3(BJ)": 6.5}, "dipole_e_Å": -0.31}, {"state": "the surface after the step", "is": "a minimum", "lengths_Å": {"Si101–O96": 1.67, "H97–O98": 0.97, "O96–H97": 1.79}, "stiff_vibrations_per_cm": [1432, 1441, 2239, 3030, 3114, 3131, 3582], "bonded_neighbours_Å": {"O96": "Si72 1.64, Si101 1.67", "H97": "O98 0.97", "O98": "H97 0.97, Si74 1.60", "Si101": "H102 1.48, O100 1.65, O96 1.67, C103 1.83"}, "bader_charges_e": {"O96": -1.62, "H97": 0.7, "O98": -1.5, "Si101": 2.97}, "gap_eV": {"r²SCAN+rVV10": 6.37, "HSE06-D3(BJ)": 7.28}, "band_edges_from_the_vacuum_eV": {"r²SCAN+rVV10": {"highest_filled": -8.15, "lowest_empty": -1.78}, "HSE06-D3(BJ)": {"highest_filled": -8.87, "lowest_empty": -1.6}}, "dipole_e_Å": -0.42}, {"state": "the leaving gas", "is": "a molecule of C₂H₆O", "lengths_Å": {"H99–O109": 0.96}, "stiff_vibrations_per_cm": [1429, 1511, 2962, 2994, 3808], "bonded_neighbours_Å": {"H99": "O109 0.96", "O109": "H99 0.96, C108 1.43"}, "bader_charges_e": {"H99": 0.61, "O109": -1.18}, "homo_lumo_gap_eV": {"r²SCAN+rVV10": 6.29, "HSE06-D3(BJ)": 6.94}}]}, "structures": {"about": "Positions in Å of the reacting groups and the atoms that hold them, with the vacuum along +z. The slab is periodic in its plane, so two bonded atoms may be printed a cell apart. The minima and saddles are r²SCAN+rVV10's.", "the path's start": "Si72 8.16 6.56 14.76; Si74 7.45 1.85 14.84; O96 7.77 5.33 15.78; H97 7.15 5.64 16.44; O98 7.55 2.76 16.15; H99 7.67 3.72 15.97; O100 11.49 5.21 15.82; Si101 12.34 4.13 16.70; H102 12.90 4.86 17.87; C103 13.60 3.25 15.69; C107 9.64 2.02 18.71; C108 10.23 3.30 18.18; O109 11.29 2.99 17.25; H110 8.84 2.25 19.41; H111 10.40 1.42 19.22; H112 9.21 1.43 17.89; H113 9.47 3.90 17.66; H114 10.65 3.91 18.99", "the saddle": "Si72 8.32 6.51 14.67; Si74 7.45 1.90 14.87; O96 8.60 5.12 15.56; H97 7.92 4.33 15.57; O98 7.35 3.03 16.00; H99 7.82 3.30 16.95; O100 11.05 5.47 15.91; Si101 9.84 4.87 16.98; H102 9.83 6.04 17.89; C103 10.74 3.26 17.30; C107 6.46 4.17 19.25; C108 7.37 4.99 18.36; O109 8.41 4.15 17.83; H110 5.68 4.81 19.66; H111 7.02 3.73 20.07; H112 5.99 3.37 18.68; H113 6.81 5.45 17.54; H114 7.85 5.80 18.92", "the path's end": "Si72 8.28 6.50 14.72; Si74 7.37 1.89 14.83; O96 8.53 5.18 15.67; H97 7.54 3.79 15.90; O98 7.22 2.88 16.09; H99 7.33 3.71 18.00; O100 11.10 5.47 15.88; Si101 9.77 5.09 16.81; H102 9.63 6.18 17.79; C103 10.16 3.40 17.46; C107 5.64 5.31 19.35; C108 6.66 5.54 18.27; O109 7.71 4.55 18.30; H110 4.88 6.09 19.33; H111 6.11 5.31 20.34; H112 5.13 4.35 19.21; H113 6.20 5.55 17.28; H114 7.17 6.50 18.40"}, "run_times": ["search for the lowest product with the learned potential PET-MAD and D3(BJ), 2 runs (114 to 123 atoms): 538 to 828 s each on 16 vCPUs (AMD EPYC).", "first guesses at the step's saddles with the learned potential PET-MAD and D3(BJ), 2 runs (114 to 123 atoms): 470 to 868 s each on 16 vCPUs (AMD EPYC, Intel Xeon).", "relaxations with a learned potential, and not DFT, 2 runs (105 to 114 atoms): 22 to 61 s each on one shared H100.", "checks of the proposed structures with the learned potential PET-MAD and D3(BJ), 3 runs (114 to 123 atoms): 88 to 203 s each on 8 vCPUs (AMD EPYC, Intel Xeon).", "search for the step's paths with the learned potential PET-MAD and D3(BJ) (114 atoms): 3,037 s on 16 vCPUs (Intel Xeon).", "searches for saddles and their ends with a learned potential, and not DFT, 3 runs (114 atoms): 49 to 388 s each on one shared H100.", "single points of a molecule or a capped cluster in HSE06-D3(BJ), ωB97M-V, r²SCAN+rVV10, in a triple-zeta basis, in PySCF, 5 runs (9 to 28 atoms): 29 to 443 s each on 8 vCPUs (AMD EPYC, Intel Xeon).", "CCSD(T) of a molecule or a capped cluster in a triple-zeta basis, with MP2 in a quadruple-zeta one, in PySCF, 4 runs (19 to 28 atoms): 325 to 2,633 s each on 16 vCPUs (AMD EPYC, Intel Xeon).", "CCSD(T) of a molecule or a capped cluster in a triple-zeta basis, with MP2 in a quadruple-zeta one, in PySCF (9 atoms): 27 s on 8 vCPUs (Intel Xeon)."]}